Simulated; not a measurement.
{"formula": "CaBi2O4", "space_group": "C2/m", "property": "lattice thermal conductivity", "of": {"temperature_K": 300}, "method": {"name": "the phonons' Boltzmann equation with three-phonon, four-phonon and isotope scattering, and wave-like tunnelling between branches, on forces from r²SCAN+rVV10", "program": "The DFT code, phono3py 4.13 and FourPhonon 1.3, with our own scripts for the force constants", "known_error": "In our test of r²SCAN near 300 K on 44 crystals that are bonded in three dimensions, it lay typically 13% above single crystals' measured values and 50% above polycrystals', and one in ten was off by a factor of 2."}, "notes": ["The crystal is taken as perfectly ordered, and any mixing of its elements on one kind of site, as in a solid solution, would usually lower the conductivity, and greatly if their masses differ widely.", "The conductivity is a mean over directions, for the perfect lattice as it is at 0 K, whether or not that survives to this temperature.", "The force constants were fitted to the forces in 206 randomly displaced supercells, with Born charges found by perturbation theory with r²SCAN.", "The strongest bonds set the cubic forces' share, which says little of a loosely held atom.", "The carriers' medians are weighted by the heat that each mode carries, and that of the free path needn't be the product of the other two. These medians follow whichever modes still carry the heat, so more scattering can raise them.", "The carriers' speed along a direction is only its part that way, and the figures that name no direction are of the mean.", "Branches are counted from the lowest at each wavevector.", "The phonons' mesh has 1,710 wavevectors, and a listed mode's share of the heat is that of all its equivalent wavevectors together. The modes nearest Γ also stand for the longer waves that the mesh misses, so their shares, and those of the lowest frequencies, depend on the mesh.", "Tunnelling between branches is in the conductivity, and is left out of the shares of the heat and of the medians.", "The grains' walls are taken to scatter every phonon. The values by axis within one grain have the bulk crystal's tunnelling.", "Wavevectors q are in the reciprocal axes of the conventional cell.", "The vibrations are calculated without spin–orbit coupling, which can shift them with such heavy atoms.", "The remaining notes are on the crystal's structure and ground state.", "Without spin–orbit coupling, a wide gap in r²SCAN+rVV10 of an oxide of Bi is typically within about 10% of the measured edge of absorption."], "structure": {"cell": {"a": 11.121, "b": 3.51, "c": 6.598, "beta": 113.29}, "sites": [["Ca", "2a", 0, 0, 0], ["Bi", "4i", 0.2093, 0, 0.726], ["O", "4i", 0.1849, 0, 0.3251], ["O", "4i", 0.3677, 0, 0.0448]], "relaxed_in": "r²SCAN+rVV10", "starting_structure": "a calculated one from the Materials Project"}, "values": {"conductivity_W_per_m_K": 4.2, "conductivity_by_axis_W_per_m_K": {"a": 2.9, "b": 6.5, "c": 3.3}, "principal_conductivities_W_per_m_K": [2.8, 3.3, 6.5], "isotopically_pure_conductivity_W_per_m_K": 4.2, "conductivity_in_100_nm_grains_W_per_m_K": 3.1, "conductivity_by_axis_within_one_100_nm_grain_W_per_m_K": {"a": 1.8, "b": 5.3, "c": 2.4}, "frequency_below_which_heat_is_carried_in_100_nm_grains_cm-1": {"50%": 66, "90%": 262}, "percent_of_heat_by_the_lowest_three_branches_in_100_nm_grains": 59, "lattice_thermal_diffusivity_mm2_per_s": 2.0, "isochoric_heat_capacity_MJ_per_m3_K": 2.07, "heat_carriers": {"median_free_path_nm": 15, "median_speed_km_per_s": 2.2, "median_lifetime_ps": 8.1, "percent_of_heat_capacity_that_carries_half_the_heat": 2.5}, "heat_carriers_along_the_best_direction": {"median_speed_km_per_s": 2.0, "median_lifetime_ps": 5.5, "percent_of_heat_capacity_that_carries_half_the_heat": 3.3}, "heat_carriers_along_the_worst_direction": {"median_speed_km_per_s": 1.5, "median_lifetime_ps": 22, "percent_of_heat_capacity_that_carries_half_the_heat": 0.25}, "frequency_below_which_heat_is_carried_cm-1": {"50%": 50, "90%": 228}, "percent_of_heat_by_frequency_cm-1": {"0 to 50": 50, "50 to 100": 26, "100 to 150": 7, "150 to 200": 5, "200 to 250": 3, "250 to 300": 3, "300 to 350": 2, "over 350": 3}, "percent_of_heat_by_branch": {"1": 19, "2": 27, "3": 23, "4": 8, "5": 4, "6": 2, "7 to 21": 18}, "modes_that_carry_the_most_heat": [{"branch": 3, "at": "q = (1/5, 0, 0)", "equivalent_wavevectors": 2, "frequency_cm-1": 22, "speed_km_per_s": 3.2, "lifetime_ps": 110, "percent_of_heat": 2.4}, {"branch": 1, "at": "q = (0, 0, 1/9)", "equivalent_wavevectors": 2, "frequency_cm-1": 12, "speed_km_per_s": 2.1, "lifetime_ps": 240, "percent_of_heat": 2.1}, {"branch": 1, "at": "q = (1/5, 0, 0)", "equivalent_wavevectors": 2, "frequency_cm-1": 12, "speed_km_per_s": 1.8, "lifetime_ps": 290, "percent_of_heat": 1.9}, {"branch": 3, "at": "q = (0, 1/19, 0)", "equivalent_wavevectors": 2, "frequency_cm-1": 23, "speed_km_per_s": 4.4, "lifetime_ps": 57, "percent_of_heat": 1.8}, {"branch": 2, "at": "q = (0, 1/19, 0)", "equivalent_wavevectors": 2, "frequency_cm-1": 13, "speed_km_per_s": 2.5, "lifetime_ps": 160, "percent_of_heat": 1.6}, {"branch": 2, "at": "q = (1/5, 1/19, 0)", "equivalent_wavevectors": 4, "frequency_cm-1": 19, "speed_km_per_s": 2.3, "lifetime_ps": 85, "percent_of_heat": 1.4}, {"branch": 2, "at": "q = (0, 0, 1/9)", "equivalent_wavevectors": 2, "frequency_cm-1": 15, "speed_km_per_s": 2.4, "lifetime_ps": 120, "percent_of_heat": 1.4}, {"branch": 3, "at": "q = (0, 1/19, 1/9)", "equivalent_wavevectors": 4, "frequency_cm-1": 33, "speed_km_per_s": 4.1, "lifetime_ps": 23, "percent_of_heat": 1.2}], "heat_capacity_weighted_anharmonic_linewidth_percent_of_frequency": 3.2, "cubic_forces_at_classical_thermal_displacements_percent_of_harmonic": 17, "four_phonon_percent_of_heat_carrying_phonons_scattering": 9, "tunnelling_percent_of_conductivity": 7}, "ground_state": {"method": "r²SCAN+rVV10", "program": "dft", "energy_above_hull_meV_per_atom": 24, "magnetic_order": "none"}, "notes_on_the_results": {"notes": ["The direction of the lowest principal value lies 2° from the normal to b and c.", "The conductivity would be 10% higher without four-phonon scattering, and unchanged in the relaxation-time approximation.", "Our own correction for the longest sound waves, which phono3py's mesh samples poorly, gives 9% of the conductivity.", "Tunnelling isn't calculated again for the mean values without four-phonon scattering, with one isotope of each element and in grains, but is held at 0.28 W/(m K).", "By the fitted force constants, the lowest optical mode at Γ is 65 cm⁻¹, moving the atoms mostly along b, with 98% of its kinetic energy on Bi; and the lowest mode of the waves that double the cell, at q = (1, 0, 1/2), is 29 cm⁻¹, moving the atoms mostly along a, with 80% of its kinetic energy on Bi and 10% on O. Under 40 cm⁻¹ the fit can be off by tens of cm⁻¹, and can hide a weak instability.", "A separate calculation of its harmonic spectrum, by frozen waves, found no imaginary mode at its own wavevectors.", "The remaining notes are on the crystal's structure and ground state.", "The crystal's relaxation began in space group C2/m with 14 atoms in the primitive cell, and ended within 0.03 Å of a smaller cell in that group.", "The crystal lies 24 meV per atom above another structure of this formula, one from the Materials Project in space group C2/c."]}, "run_times": {"this_property": ["Drawing of randomly displaced supercells: 1 s on 4 vCPUs (Intel Xeon).", "r²SCAN+rVV10 single point, 196 runs: from 7 s (21 atoms, 2×2×2 k-mesh) to 50 s (35 atoms, 2×2×2 k-mesh) on 4 vCPUs (AMD EPYC), summing to 55 min.", "r²SCAN+rVV10 single point, 14 runs (35 atoms): from 8 s (9 k-points) to 16 s (12 k-points) on 16 vCPUs (AMD EPYC), summing to 2.8 min.", "r²SCAN DFPT permittivity and Born charges with their ground state (7 atoms, 120 k-points, further k-points of its own for the field's response): 10 s on 16 vCPUs (AMD EPYC).", "phono3py and FourPhonon, phonon Boltzmann transport with three-phonon scattering and randomly sampled four-phonon processes, after a fit of force constants to given forces (7 atoms, 1,710 three-phonon q-points): 6.8 min on 16 vCPUs (AMD EPYC).", "Together these used 6.3 vCPU-hours."]}}